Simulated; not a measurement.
{"formula": "ThNF", "space_group": "R-3m", "property": "point defect", "of": {"defect": "F vacancy"}, "method": {"name": "DD-RSH-CAM supercell at one k-point, with the atoms held where r²SCAN left them after a search in PBEsol, and corrected for its size", "program": "VASP 6.6.1, with our DFT code for the band gap and the permittivities, and pydefect 0.10.1 for the correction", "known_error": "Seven anion vacancies' levels were 0.2 eV from measured ones on average."}, "notes": ["Charges from +1 to −1 were calculated, in a supercell of 66 atoms whose images lie 10.6 Å apart. There, at one mean-value k-point, away from Γ, VASP relaxed six defect structures with PBEsol, and then, with r²SCAN, the best at each charge that the defect held. A relaxation stops, often at its first step in the second functional, once it is predicted to gain under 4 meV more in the first or 8 meV in the second, and that gain is counted. One that runs out of steps may have up to 50 meV left. The size correction (after Kumagai and Oba) uses a static permittivity of 16 to 20 by axis.", "The remaining notes are on the crystal's structure and ground state.", "The gap in r²SCAN is typically 20 to 30% too narrow, by our tests."], "caution": "Some of these results are doubtful; see the notes after them.", "structure": {"cell": {"a": 4.008, "c": 20.323}, "sites": [["Th", "6c", 0, 0, 0.2387], ["N", "6c", 0, 0, 0.1223], ["F", "6c", 0, 0, 0.3681]], "relaxed_in": "r²SCAN", "starting_structure": "a calculated one from the Materials Project"}, "values": {"host_band_gap_eV": 3.93, "stable_charges": [1, 0, -1], "transition_levels": [{"charges": "+1/0", "above_valence_band_eV": 2.5, "below_conduction_band_eV": 1.43}, {"charges": "0/-1", "above_valence_band_eV": 3.32, "below_conduction_band_eV": 0.61}]}, "ground_state": {"method": "r²SCAN", "program": "our DFT code", "energy_above_hull_meV_per_atom": 0, "magnetic_order": "none"}, "notes_on_the_results": {"notes": ["VASP then ran DD-RSH-CAM on three of the defect's structures and on the perfect cell, with the atoms held. Those are the states that were stable in r²SCAN or might become so, and the hybrid hasn't tested any other charge. The valence-band top is the perfect cell's highest level, moved by r²SCAN's step from its k-point to the true top, and the gap of 3.9 eV is DD-RSH-CAM's by our DFT code. These values leave out spin–orbit coupling, which narrows the ground state's gap by 0.02 eV. DD-RSH-CAM's share of exact exchange falls from 100% at short range to 20% at long range, which is the inverse of the crystal's electronic permittivity, and is half way between at 0.3 Å. Where a band edge is made of f levels, DD-RSH-CAM's gap can be far too wide. In our tests of CeO₂ and ThO₂, whose f shells are empty, it is 5.0 and 7.3 eV, where HSE06 gives 3.6 and 6.1.", "As the Fermi level rises through the gap, the defect's charge goes from +1 to 0, then −1. (+1/0) lies 2.50 eV above the valence-band top and 1.43 eV below the conduction-band bottom. (0/−1) lies 3.32 eV above the valence-band top and 0.61 eV below the conduction-band bottom.", "Counting from the valence-band top, the study from r²SCAN's energies, in HSE06's gap of 3.3 eV, has (+1/0) at 2.01 eV; (0/−1) at 2.88 eV. That puts (+1/0) 1.27 eV and (0/−1) 0.41 eV below HSE06's conduction-band bottom.", "At a charge of +1, its 4 nearest Th (at first 2.62 Å away) move about 0.1 Å outwards, its 3 nearest F (at first 2.71 Å away) move about 0.15 Å inwards, and its 3 nearest N (at first 2.92 Å away) move about 0.1 Å inwards. At a charge of 0, with one unpaired electron and 76% of the atoms' spin on four Th, its 4 nearest Th (at first 2.62 Å away) move by under 0.05 Å on average, its 3 nearest F (at first 2.71 Å away) move about 0.05 Å inwards, and its 3 nearest N (at first 2.92 Å away) move by under 0.05 Å on average. At a charge of −1, its 4 nearest Th (at first 2.62 Å away) move about 0.05 Å inwards, its 3 nearest F (at first 2.71 Å away) move about 0.05 Å outwards, and its 3 nearest N (at first 2.92 Å away) move by under 0.05 Å on average.", "Much of the conduction-band bottom lies on Th, whose 5f levels r²SCAN misplaces, so the defect's levels are less sure than usual."]}, "run_times": {"this_property": ["Our DFT code, r²SCAN DFPT permittivity and Born charges with their ground state (6 atoms, 196 k-points, further k-points of its own for the field's response): 18 s on 4 vCPUs (AMD EPYC).", "Our DFT code, RPA@r²SCAN dielectric matrix at one q-point with its ground state (6 atoms, 4 k-points, 846 empty bands, 150 eV screening cutoff): 4 s on 4 vCPUs (AMD EPYC).", "Our DFT code, DD-RSH-CAM single point (6 atoms, 108 k-points): 15 s on 16 vCPUs (Intel Xeon).", "Our DFT code, DD-RSH-CAM's screened stand-in single point with band energies (6 atoms, 108 k-points, bands at 1 k-point): 18 s on 16 vCPUs (Intel Xeon).", "Our DFT code, r²SCAN single point (6 atoms, 108 k-points): 3 s on 4 vCPUs (AMD EPYC).", "Our DFT code, HSE06 single point with band energies (6 atoms, 108 k-points, bands at 1 k-point): 15 s on 16 vCPUs (Intel Xeon).", "Our DFT code, r²SCAN single point with band energies (6 atoms, 196 k-points, bands at 4 k-points): 8 s on 4 vCPUs (Intel Xeon).", "Our DFT code, r²SCAN DFPT Γ-point phonons, permittivity and Born charges with their ground state (6 atoms, 196 k-points, further k-points of its own for the field's response): 20 s on 16 vCPUs (Intel Xeon).", "pydefect, finite-size charge corrections, 7 runs: 1 to 3 s each on 4 vCPUs (AMD EPYC), summing to 12 s.", "Its runs, timed or not, include those on the perfect crystal, and the semilocal search for the defect's structures."]}}